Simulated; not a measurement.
{"fragment": "CH2", "formula": "CH2", "covered_by": "CH3*, 12 in the cell, or 8.6 a nm²", "face": "Al₃Ti(110)", "about": "Part of a network of reactions for the thermal atomic layer deposition of Al3Ti on itself. The slab was cut from the crystal at rev-vdW-DF2's lattice (a = 3.833, c = 8.610 Å), and is 8.1 Å thick, with its lowest 57% of atoms held and Al outermost. In rev-vdW-DF2 it had the lowest surface energy of 23 endings of 9 low-index faces that aren't polar, each in its smallest cell, at chemical potentials midway between those of the film's equilibria with its two neighbouring solids. In rev-vdW-DF2's tests of this slab with Cl, CO and an adatom, a finer k-mesh than the energies' moved an energy of adsorption by up to 0.03 eV (1.9%), a wider cell (where the site was the same) by 0.007 eV (0.5%), and more held layers by 0.07 eV (4.5%), where the percentages are of those energies' mean size.", "method": "Plane-wave PAW DFT in our DFT code. rev-vdW-DF2 made the structures and vibrations, from starts that learned potentials proposed, and r²SCAN+rVV10, optB88-vdW and RPBE are single points on those structures. optB88-vdW is close kin to rev-vdW-DF2, so their agreement shows little. RPBE has no dispersion, so it binds large fragments too weakly, to the slab and to each other. A star marks what is adsorbed. Energies are electronic, with no zero-point energy unless they say so. PET-MAD ran with D3 dispersion. The slab is Al66Ti18, with its lowest 48 atoms held, in a cell of 1.40 nm² by 25 Å, with a dipole correction. Its k-mesh is 2×2 shifted for structures and 3×3 shifted for energies, which are extrapolated from a Gaussian smearing of 0.2 eV. Each energy had a search for lower electronic states. rev-vdW-DF2's also tested for a magnet, and the other methods have spin only where it found one. In a bond or a structure the slab's atoms are marked (s) and the layer's (l), and z is from the slab's highest atom under the layer alone. Atoms count as bonded within 1.22 times the sum of their covalent radii plus 0.1 Å, and hollows of different stacking aren't told apart. Wavenumbers are with the slab held still, so by the reduced mass the stretch of a bond to one of its atoms is too low, by up to about half where that atom is much the lighter. The layer is held still too, so the stretch of a heavy atom's bond to one of its light atoms can be several times too low. The layer's copies are spectators, and whatever the equation names is added to them. Every structure has that same count, which stay whole on the slab but are arranged anew, and its energy is taken against the layer alone, as its own search arranged it, which needn't be the lowest way. What is added can squeeze the spectators into the rest of a small cell, which can cost more than on a wide face at this coverage. Only a metal atom that is added, bare or in a complex, may bond to spectators, and not if one of its ligands is their like. Any other bond to one counts as another species, and so as another step. Whether such a layer would form, or last at a process's temperature, isn't tested here.", "the_layer_alone_in_rev-vdW-DF2": {"copies_by_their_bonds": {"C to 1 Al": 12}}, "known_errors": ["Against 9 binding energies of H, O and small molecules on Ru, Rh and Ir, derived from measurements, the mean absolute error was 0.33 eV (29% of the mean size) in rev-vdW-DF2, 0.49 (43%) in r²SCAN+rVV10, 0.33 (29%) in optB88-vdW and 0.29 (25%) in RPBE. In rev-vdW-DF2, all of them were too strong. RPBE's error is mostly that of NH₃ and two alkanes, which it binds too weakly or not at all. In rev-vdW-DF2, 7 differences between them of over 0.2 eV (0.61 on average) were 25% off, and 100% had the right sign. So rev-vdW-DF2 missed our pass mark (0.2 eV and 25%, with differences under 50% off and 85% right in sign). Trends between faces are barely tested. No measured case had a halogen, a precursor or a large ligand, or was on Mo or a compound.", "That check is of clean faces. Among spectators only two values were checked, water's binding among O on Ru and CO's barrier to burning among O on Rh (with 0.44 of a layer, against the measured 0.5), and the mean absolute error was 0.18 eV (20% of the mean size) in rev-vdW-DF2, 0.33 (37%) in r²SCAN+rVV10, 0.18 (21%) in optB88-vdW and 0.27 (30%) in RPBE. These are too few for a pass.", "A lower arrangement may exist. A fragment that is no step's reactant has seldom had such a start.", "Of 161 random states and tops on covered faces, a search twice as long from another seed found one lower by over 0.1 eV for 29 (18%), by 1.12 eV at most, and only a higher one for 25. It found one for 1 of the 2 that had none.", "In 14 random cases with no spin in the narrower cells, VASP's r²SCAN+rVV10 gave the saddles' heights over their two ends within 0.008 eV of this program's on average (1.0% of their mean size), and 0.04 eV at worst."], "search": "The learned potential PET-MAD relaxed 68 starts, and then 32 changes to the lowest. Some were set aside, as a spectator broke up (23 starts); one of the slab's atoms left its site (9 starts). Another learned potential relaxed the lowest again. DFT relaxed 5 of the proposed structures.", "reaction": "CH4(g) → CH2* + H2(g)", "its_energy_eV": {"covered": {"rev-vdW-DF2": 1.66, "r²SCAN+rVV10": 1.57, "optB88-vdW": 1.63, "RPBE": 2.42, "range": "0.85 eV, 47% of their mean size (0.09 eV without RPBE)", "signs": "agree"}, "clean": {"rev-vdW-DF2": 0.82, "r²SCAN+rVV10": 0.89, "optB88-vdW": 0.77, "RPBE": 1.25}}, "rise_from_the_clean_face_eV": {"rev-vdW-DF2": 0.85, "r²SCAN+rVV10": 0.68, "optB88-vdW": 0.86, "RPBE": 1.17, "range": "0.49 eV, 55% of their mean size (0.18 eV without RPBE)", "signs": "agree"}, "in_rev-vdW-DF2": {"bonded": "C to 2 Al and 1 Ti; H to 1 Ti", "bonded_on_the_clean_face": "C to 2 Al and 1 Ti", "bonds_to_the_slab_Å": {"C1–Al(s)": [2.02, 2.07], "C1–Ti(s)": [2.13], "H3–Ti(s)": [2.0]}, "own_bonds_Å": {"C1–H2": 1.1, "C1–H3": 1.14}, "bader_charge_e": -1.38, "bader_charges_e": {"C1": -1.43, "H2": 0.06, "H3": -0.01}, "work_function_eV": {"the_layer_alone": 4.49, "with_it": 4.33}, "wavenumbers_cm-1": "300 433 493 567 646 719 1379 2574 2985", "to_the_nearest_spectators_Å": ["H3–H(l) 2.07", "H2–H(l) 2.87", "C1–C(l) 3.08"], "structure_Å": "C1 0.00 0.00 0.53; H2 -0.04 -0.38 1.56; H3 0.01 1.13 0.69; Ti(s) -0.09 1.08 -1.31; Al(s) -1.64 -0.91 -0.22; Al(s) 1.76 -0.85 -0.17; H(l) 0.75 2.18 2.30; H(l) 0.20 -2.94 2.83; C(l) 2.91 -0.25 1.51"}, "doubts": ["Some of these results are doubtful; see the notes after them."], "notes_on_the_results": {"doubts": ["CH2*, with the layer, moves an atom of the slab by about 1.79 Å, so it doesn't simply lie on the face as that was cut.", "In rev-vdW-DF2 4 of 5 starts of CH2* didn't stay as they were. The lowest of those moved an atom of the surface by 2.3 Å, 0.57 eV below the given state, which may be short-lived.", "The layer itself may not last. In rev-vdW-DF2 a structure of it in which one of the slab's atoms left its site lay 0.73 eV lower, and was set aside."]}, "run_times": ["a search for a fragment's layers with the learned potential PET-MAD (172 atoms): 10,396 s on 16 vCPUs (AMD EPYC).", "anneals by molecular dynamics, and relaxations with a learned potential, and not DFT (132 atoms): 80 s on one shared H100.", "relaxations with a learned potential, and not DFT, 2 runs (132 to 135 atoms): 2 to 3 s each on one shared H100.", "rev-vdW-DF2 relaxation of a slab in our DFT code, 10 runs (132 to 135 atoms): 74 to 326 s each on 16 vCPUs (AMD EPYC, Intel Xeon).", "rev-vdW-DF2 single point on a slab in our DFT code, with a search for lower electronic states, 5 runs (132 to 135 atoms): 18 to 264 s each on 16 vCPUs (AMD EPYC).", "a search for a fragment's poses with the learned potential PET-MAD (87 atoms): 154 s on 16 vCPUs (AMD EPYC).", "a search for a fragment's poses among spectators with the learned potential PET-MAD (135 atoms): 851 s on 16 vCPUs (Intel Xeon).", "r²SCAN+rVV10 single point on a slab in our DFT code, with a search for lower electronic states, 3 runs (132 to 135 atoms): 130 to 167 s each on 16 vCPUs (AMD EPYC).", "optB88-vdW single point on a slab in our DFT code, with a search for lower electronic states, 3 runs (132 to 135 atoms): 41 to 92 s each on 16 vCPUs (AMD EPYC, Intel Xeon).", "RPBE single point on a slab in our DFT code, with a search for lower electronic states, 3 runs (132 to 135 atoms): 29 to 55 s each on 16 vCPUs (AMD EPYC).", "rev-vdW-DF2 force constants of an adsorbate by finite differences in our DFT code (135 atoms): 302 s on 16 vCPUs (AMD EPYC)."]}